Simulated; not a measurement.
{"formula": "Sr2PdBi3", "space_group": "Pmm2", "property": "optical response and colour of a metal", "method": {"name": "r²SCAN+rVV10", "program": "dft", "known_error": "In our tests on 21 metals, its reflectance near 633 nm missed the measured one by 4 percentage points in the median, but by 19 to 28 in copper, TiN and AuAl₂, and in an earlier test by 38 in VN."}, "notes": ["The spectrum is that of independent particles, without local fields or spin–orbit coupling. The free electrons' damping isn't calculated, but taken as 0.1 eV. The transitions between bands are smeared by 0.1 eV, and their lifetimes, which would smooth peaks and dips, are left out.", "A reflectance is a flat surface's at normal incidence, and the colour is that of its mirror reflection in daylight. They and ε are means over polarisations. The film is free-standing and has that mean ε, and the sunlight is AM1.5G. The sphere is far smaller than the wavelength, and a value for a range is a mean over photon energy.", "The lowest plasmon is taken as the first energy at which ε₁ rises through zero with an ε₂ under 2, or under 5 if that zero is sharp. The strongest peak of energy loss can lie far higher. Over 8 eV ε₁ often grazes zero, so the plasmon can be many eV wide, and another zero could have counted. Its energy hasn't been tested against measurement."], "structure": {"cell": {"a": 4.508, "b": 4.897, "c": 8.833}, "sites": [["Sr", "1a", 0, 0, 0], ["Sr", "1b", 0, 0.5, 0.4641], ["Pd", "1c", 0.5, 0, 0.2882], ["Bi", "1c", 0.5, 0, 0.5922], ["Bi", "1d", 0.5, 0.5, 0.1686], ["Bi", "1d", 0.5, 0.5, 0.8065]], "relaxed_in": "r²SCAN+rVV10", "starting_structure": "a calculated one from the Alexandria database"}, "values": {"unscreened_plasma_energy_of_free_electrons_eV": 2.9, "least_unscreened_plasma_energy_over_polarisations_eV": 2.41, "polarisation_of_plasmon_and_onset": "along a", "lowest_plasmon_eV": 10.35, "interband_onset_eV": null, "reflectance_percent": {"450 nm": 47, "550 nm": 47, "633 nm": 46, "650 nm": 46}, "permittivity_at_633_nm": {"ε1": -1.8, "ε2": 16}, "interband_ε2": {"0.5 eV": 7.5, "0.75 eV": 17, "1 eV": 25, "1.25 eV": 24, "1.5 eV": 25, "2 eV": 16, "3 eV": 9.7, "5 eV": 6.0}, "plasmonic_quality_−ε1/ε2_at_633_nm": 0.11, "colour_CIELAB": {"L*": 74, "a*": -2, "b*": -1, "C*": 2}, "sunlight_absorbed_by_an_opaque_piece_percent": 51, "daylight_through_a_10_nm_film_percent": 32, "width_of_hyperbolic_range_eV": 0.38, "absorption_of_a_small_sphere_in_water_um2_per_um3": {"400 to 700 nm": 14, "700 to 1350 nm": 7.9}, "mean_interband_ε2_from_800_to_2500_nm": 21}, "ground_state": {"method": "r²SCAN+rVV10", "program": "dft", "energy_above_hull_meV_per_atom": 116, "magnetic_order": "none"}, "notes_on_the_results": {"notes": ["The free electrons' plasma energy is 2.90 eV (3.5 along a, 2.4 along b and 2.7 along c). The plasmon is given for light polarised along a, where the crystal conducts best. That polarisation's ε₁ first rises through zero at 1.24 eV, but with an ε₂ of 2.6 that is too damped to count as a plasmon. With such a loss a zero counts only if its width is under a fifth of its energy, and this one's width is 0.34 eV. The lowest zero that is sharp, or has little loss, is the plasmon at 10.35 eV.", "Up to 8 eV, the mean ε₂ of the transitions between bands has a local peak of 26 at 1.4 eV. For light polarised along a, the ε₂ of the transitions between bands is already over 1 at 0.3 eV, the lowest energy that is looked at, so no onset is given. A clear window, in which it stays under 1 just above the plasmon, is looked for only where the plasmon lies under 5 eV.", "At 633 nm, by axis, ε is 5.1 + 2.3i along a, −3.1 + 19i along b and −7.4 + 28i along c. Depending on the polarisation, it reflects 18% along a, 56% along b and 64% along c, a contrast of 46 points.", "Between 0.5 and 5 eV, a small sphere of it in water absorbs with its most prominent peak at 1.07 eV, where its cross-section for each volume is 13 μm² per μm³ and ε is −2.8 + 3.2i for the polarisation that absorbs most. By 5 eV that cross-section has risen further, to 79. The sphere's plasmon needs ε₁ near −3.5 and a small ε₂.", "From 0.49 eV to 0.87 eV the crystal is hyperbolic: ε₁ is negative for one polarisation and positive for another, and in both larger in size than ε₂. The loss matters least at 0.64 eV, where ε is −22 + 7.2i along a, 27 + 14i along b and 33 + 20i along c. Its lower end is set by the positive ε₁, and just beyond it ε is 11 + 12i along b. Its upper end is set by the positive ε₁, and just beyond it ε is 30 + 30i along b."]}, "run_times": {"this_property": ["r²SCAN+rVV10 single point with independent-particle optics (6 atoms, 320 k-points, 160-point k-mesh for the optics, 110 bands, k·p interpolation between the k-points): 2.9 min on 4 vCPUs (Intel Xeon)."]}}